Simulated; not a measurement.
{"guest": "H", "face": "Mo(111)", "about": "H on the face and between the atoms under it. That bears on whether it gathers at the face of a growing film of Mo, or is buried in it. The face was cut from the crystal with a = 3.15 Å.", "coverage": "5 H atoms in the cell, or 9.7 on each nm². One goes under the face while the others stay on their sites.", "method": "Plane-wave PAW DFT in VASP 6.6.1, with its usual datasets at 450 eV. rev-vdW-DF2 made the structures, from the proposals of the learned potential PET-MAD. RPBE, BEEF-vdW and r²SCAN+rVV10 are single points on those, with all lengths scaled to each one's own lattice. The face is an ideal one, in a small cell with no other defect, and energies are electronic unless they say otherwise. The slab is Mo36, 9.7 Å thick with its lowest 9 atoms held, in a cell of 0.52 nm² by 23.5 Å. Its k-mesh is 3×3 for structures and 5×5 for energies, which are extrapolated from a Gaussian smearing of 0.2 eV, and have a dipole correction. The slab's runs have no spin, and each state was tested for a magnet from one start in rev-vdW-DF2. As the clean slab relaxed, an atom moved by 0.34 Å from the ideal cut. Against rev-vdW-DF2's, lengths are +0.9% in RPBE, +0.6% in BEEF-vdW, +0.0% in r²SCAN+rVV10. A depth is measured from the surface that a ball of radius 4 Å traces as it rolls over the film's nuclei. An atom is on the face where that is negative, shallow down to 2.15 Å, and deep from there to 4.3 Å.", "search": "PET-MAD relaxed 64 layers on the lone atom's sites, and DFT 3 of them. The layer is the lowest whose atoms all stay apart and on the face. The atom that goes under is PET-MAD's most weakly bound, among those whose removal moves no other by over 0.9 Å, if there are any. PET-MAD relaxed 480 starts of that atom, on the face and under it, and found 103 minima that leave the other atoms on their sites. DFT relaxed the lowest few of each zone, and also started in up to three shallow holes where PET-MAD has no minimum. A zone's state is the lowest that ended there. Any structure in which whole planes of the film had slid was set aside, even if lower, since these values are for the unfaulted film. PET-MAD then tried 96 bands between near minima, and 48 pushes of the atom. A top is the highest saddle that DFT converged on the lowest route that was found between two states, and was followed down on both sides. A route may begin at any site on the face whose depth is less than −0.8 Å, since moves along the face are taken to be easier. A lower state or route may exist, and a hop this near the face needn't have the bulk's barrier.", "known_errors": ["Our check against measurements, mostly quoted ones, had only lone atoms in pure metals, with no halogen and only two on a lattice site. It added the interstitials' zero-point energies. For the deepest H's energy against the enthalpy of solution in the bulk, in 14 cases (H), rev-vdW-DF2 was off by a mean 0.11 eV (24% of their mean size), and by 21% in the changes between them, which met our mark. The first figure is 42% in RPBE, 52% in BEEF-vdW and 23% in r²SCAN+rVV10. For the face's state against the deepest, beside the enthalpy of segregation, in 15 cases (C, S, Si and H), rev-vdW-DF2 was off by a mean 0.29 eV (23% of their mean size), and by 56% in the changes between them, which missed our mark. The first figure is 25% in RPBE, 25% in BEEF-vdW and 30% in r²SCAN+rVV10. Those on a lattice site were off by 0.70 eV (50%) and 0.75 eV (79%), against measurements that we had marked beforehand as weak.", "For the barriers against measured ones, most of which are of diffusion in the bulk and were set beside the inner hop's, in 15 cases (C, H, N and O), rev-vdW-DF2 was off by a mean 0.24 eV (18% of their mean size), and by 34% in the changes between them, which missed our mark. The first figure is 17% in RPBE, 19% in BEEF-vdW and 19% in r²SCAN+rVV10.", "In random samples, the differences between a case's states and tops moved by a mean 0.01 eV (1% of their mean size) and at most 0.10 eV, in 174 cases, with two more k-points each way in rev-vdW-DF2. Lone atoms' formation energies then moved by a mean 0.01 eV (1% of their mean size) and at most 0.14 eV, in 171 cases. The Bader charges' grid wasn't tested.", "Our DFT code, a second code with its own datasets, differed on the energies between states and tops by a mean 0.02 eV (1% of their mean size) and at most 0.14 eV, in 122 cases, and in r²SCAN+rVV10 by a mean 0.02 eV (1% of their mean size) and at most 0.15 eV, in 122 cases. It didn't repeat the formation energies.", "On lattice sites, a larger slab moved those differences in rev-vdW-DF2 by a mean 0.11 eV (13% of their mean size) and at most 0.53 eV, in 18 cases, and the formation energies by a mean 0.09 eV (5% of their mean size) and at most 0.59 eV, in 20 cases.", "Between the atoms, a larger slab moved those differences in rev-vdW-DF2 by a mean 0.08 eV (4% of their mean size) and at most 0.37 eV, in 9 cases, and the formation energies by a mean 0.05 eV (4% of their mean size) and at most 0.20 eV, in 9 cases.", "With three times the starts, on the same potential, 1 of 119 states and 1 of 15 tops were new or over 0.05 eV lower."], "states": {"on the face": {"mean_formation_energy_eV": {"from": "½ H2, in the gas", "rev-vdW-DF2": -0.55, "RPBE": -0.44, "BEEF-vdW": -0.42, "r²SCAN+rVV10": -0.65, "range": "0.23 eV, 45% of their mean size", "signs": "agree"}, "in_rev-vdW-DF2": {"depth_Å": -1.0, "height_over_the_clean_face's_outermost_atoms_Å": 0.34, "nearest_neighbours_Å": {"Mo": [1.9, 1.98, 2.15]}, "nearest_other_guest_Å": 2.56, "bader_charge_e": -0.41, "largest_move_of_a_film_atom_Å": 0.1, "strain_energy_of_the_film_without_its_guests_on_the_structures_mesh_eV": 0.3, "wavenumbers_cm-1": "505 835 1260", "it_and_its_neighbours_Å": "H 0.00 0.00 0.34; Mo -1.05 -1.26 -0.63; Mo 1.59 -1.15 0.06; Mo 0.25 1.01 -1.54; H -1.51 2.51 1.04; H 3.42 -1.92 0.29; H -1.34 -2.07 1.04; H 2.62 1.84 1.00"}}, "shallow": {"energy_over_that_on_the_face_eV": {"rev-vdW-DF2": 0.94, "RPBE": 0.92, "BEEF-vdW": 0.95, "r²SCAN+rVV10": 0.94, "range": "0.03 eV, 3% of their mean size", "signs": "agree"}, "in_rev-vdW-DF2": {"depth_Å": 2.1, "height_over_the_clean_face's_outermost_atoms_Å": -2.84, "nearest_neighbours_Å": {"Mo": [1.84, 1.84, 1.85, 1.86]}, "nearest_other_guest_Å": 3.14, "bader_charge_e": -0.47, "largest_move_of_a_film_atom_Å": 0.21, "strain_energy_of_the_film_without_its_guests_on_the_structures_mesh_eV": 0.48, "wavenumbers_cm-1": "1001 1404 1483", "it_and_its_neighbours_Å": "H 0.00 0.00 -2.84; Mo 0.01 1.14 -1.40; Mo 0.02 1.11 -4.30; Mo -1.30 -1.20 -3.39; Mo 1.34 -1.19 -2.35; H -1.85 -1.76 1.06; H -0.14 0.10 0.30; H 2.61 0.21 1.01; H 2.60 -2.42 1.00"}}, "deep": {"energy_over_that_on_the_face_eV": {"rev-vdW-DF2": 0.95, "RPBE": 0.92, "BEEF-vdW": 0.95, "r²SCAN+rVV10": 0.94, "range": "0.03 eV, 3% of their mean size", "signs": "agree"}, "in_rev-vdW-DF2": {"depth_Å": 4.11, "height_over_the_clean_face's_outermost_atoms_Å": -4.69, "nearest_neighbours_Å": {"Mo": [1.83, 1.83, 1.84, 1.84]}, "nearest_other_guest_Å": 5.72, "bader_charge_e": -0.49, "largest_move_of_a_film_atom_Å": 0.2, "strain_energy_of_the_film_without_its_guests_on_the_structures_mesh_eV": 0.46, "wavenumbers_cm-1": "1037 1471 1530", "it_and_its_neighbours_Å": "H 0.00 0.00 -4.69; Mo -0.34 -1.73 -5.20; Mo 1.01 0.59 -3.28; Mo -1.68 0.59 -4.22; Mo 0.99 0.58 -6.13; H 0.28 -0.04 1.07; H 2.11 1.84 0.29; H -2.95 1.96 1.04; H -2.88 -0.70 0.98"}}}, "barriers": {"rates": "By transition-state theory for one atom, at kT/h over the highest in free energy of the top and the two states, with no tunnelling or count of equivalent paths. Only that atom vibrates, harmonically and as in rev-vdW-DF2, with modes under 50 cm⁻¹ raised to that. At a top it has the two modes across its own motion.", "°C": [200, 300, 400], "from the face to the shallow state": {"route": "PET-MAD's route has 5 saddles, of which DFT tried the highest 4. DFT tried the tops of 2 routes.", "inward": {"barrier_eV": {"rev-vdW-DF2": 1.19, "RPBE": 1.18, "BEEF-vdW": 1.2, "r²SCAN+rVV10": 1.24, "range": "0.06 eV, 5% of their mean size"}, "rev-vdW-DF2_zero_point_change_to_the_top_eV": 0.03, "rev-vdW-DF2_prefactor_at_300_°C_per_s": "7.6e+12", "log10_rate_constant_per_s": {"rev-vdW-DF2": [-0.2, 2.1, 3.7], "RPBE": [-0.1, 2.2, 3.8], "BEEF-vdW": [-0.3, 2.0, 3.6], "r²SCAN+rVV10": [-0.7, 1.7, 3.3], "range": [0.6, 0.5, 0.5]}}, "outward": {"barrier_eV": {"rev-vdW-DF2": 0.26, "RPBE": 0.26, "BEEF-vdW": 0.25, "r²SCAN+rVV10": 0.3, "range": "0.05 eV, 19% of their mean size"}, "rev-vdW-DF2_zero_point_change_to_the_top_eV": -0.05, "rev-vdW-DF2_prefactor_at_300_°C_per_s": "1.1e+13", "log10_rate_constant_per_s": {"rev-vdW-DF2": [10.7, 11.2, 11.5], "RPBE": [10.7, 11.1, 11.5], "BEEF-vdW": [10.8, 11.2, 11.5], "r²SCAN+rVV10": [10.3, 10.8, 11.2], "range": [0.5, 0.4, 0.3]}}, "top_in_rev-vdW-DF2": {"depth_Å": 0.99, "height_over_the_clean_face's_outermost_atoms_Å": -1.59, "nearest_neighbours_Å": {"Mo": [1.79, 1.81, 1.83, 2.15, 2.2]}, "nearest_other_guest_Å": 3.28, "bader_charge_e": -0.46, "largest_move_of_a_film_atom_Å": 0.3, "strain_energy_of_the_film_without_its_guests_on_the_structures_mesh_eV": 0.73, "wavenumbers_cm-1": "1290 1869", "it_and_its_neighbours_Å": "H 0.00 0.00 -1.59; Mo -1.35 0.48 -0.52; Mo 1.51 0.45 -2.49; Mo 0.09 -1.82 -1.52; Mo -1.15 0.43 -3.36; Mo 1.42 0.48 0.03; H 2.41 1.74 1.04; H -0.16 -2.69 0.27; H 2.48 -2.52 1.05; H -1.35 1.44 1.08"}, "minima_on_its_two_sides_in_rev-vdW-DF2": {"outer": {"is": "on the face", "depth_Å": -0.93, "eV_against_the_top_on_the_structures_mesh": -1.1}, "inner": {"is": "shallow", "depth_Å": 1.41, "eV_against_the_top_on_the_structures_mesh": -0.12}}}, "from the shallow state to the deep state": {"route": "PET-MAD's route has 7 saddles, of which DFT tried the highest 4. DFT tried the tops of 2 routes.", "inward": {"barrier_eV": {"rev-vdW-DF2": 0.18, "RPBE": 0.18, "BEEF-vdW": 0.17, "r²SCAN+rVV10": 0.18, "range": "0.01 eV, 6% of their mean size"}, "rev-vdW-DF2_zero_point_change_to_the_top_eV": -0.04, "rev-vdW-DF2_prefactor_at_300_°C_per_s": "1.1e+13", "log10_rate_constant_per_s": {"rev-vdW-DF2": [11.4, 11.8, 12.0], "RPBE": [11.5, 11.8, 12.0], "BEEF-vdW": [11.5, 11.9, 12.1], "r²SCAN+rVV10": [11.4, 11.7, 12.0], "range": [0.1, 0.2, 0.1]}}, "outward": {"barrier_eV": {"rev-vdW-DF2": 0.17, "RPBE": 0.17, "BEEF-vdW": 0.17, "r²SCAN+rVV10": 0.18, "range": "0.01 eV, 6% of their mean size"}, "rev-vdW-DF2_zero_point_change_to_the_top_eV": -0.04, "rev-vdW-DF2_prefactor_at_300_°C_per_s": "1.1e+13", "log10_rate_constant_per_s": {"rev-vdW-DF2": [11.7, 12.0, 12.2], "RPBE": [11.6, 11.9, 12.2], "BEEF-vdW": [11.7, 12.0, 12.2], "r²SCAN+rVV10": [11.5, 11.8, 12.1], "range": [0.2, 0.2, 0.1]}}, "top_in_rev-vdW-DF2": {"depth_Å": 4.01, "height_over_the_clean_face's_outermost_atoms_Å": -4.61, "nearest_neighbours_Å": {"Mo": [1.77, 1.78, 1.84]}, "nearest_other_guest_Å": 5.2, "bader_charge_e": -0.48, "largest_move_of_a_film_atom_Å": 0.21, "strain_energy_of_the_film_without_its_guests_on_the_structures_mesh_eV": 0.53, "wavenumbers_cm-1": "1263 2055", "it_and_its_neighbours_Å": "H 0.00 0.00 -4.61; Mo 0.57 -0.96 -3.24; Mo -0.83 1.45 -5.23; Mo 0.52 -0.90 -6.13; H -0.18 -1.50 1.08; H 1.67 0.37 0.30; H -3.35 0.48 1.03; H -3.31 -2.16 0.98"}, "minima_on_its_two_sides_in_rev-vdW-DF2": {"outer": {"is": "deep", "depth_Å": 4.05, "eV_against_the_top_on_the_structures_mesh": -0.16}, "inner": {"is": "deep", "depth_Å": 4.08, "eV_against_the_top_on_the_structures_mesh": -0.15}}}}, "run_times": ["rev-vdW-DF2 single points on a crystal at several volumes in VASP (1 atoms): 353 s on 16 vCPUs (AMD EPYC).", "RPBE single points on a crystal at several volumes in VASP (1 atoms): 25 s on 16 vCPUs (AMD EPYC).", "BEEF-vdW single points on a crystal at several volumes in VASP (1 atoms): 420 s on 16 vCPUs (AMD EPYC).", "r²SCAN+rVV10 single points on a crystal at several volumes in VASP (1 atoms): 94 s on 16 vCPUs (AMD EPYC).", "a search with the learned potential PET-MAD, 9 runs (36 to 41 atoms): 19 to 1,833 s each on 16 vCPUs (AMD EPYC, Intel Xeon).", "rev-vdW-DF2 relaxation of a slab in VASP, with the learned potential PET-MAD choosing the steps, 21 runs (36 to 41 atoms): 361 to 1,530 s each on 16 vCPUs (AMD EPYC, Intel Xeon).", "rev-vdW-DF2 single point on a slab in VASP, with Bader's charges by critic2, 11 runs (36 to 41 atoms): 460 to 990 s each on 16 vCPUs (AMD EPYC, Intel Xeon).", "RPBE, BEEF-vdW and r²SCAN+rVV10 single points on a slab in VASP, 6 runs (36 to 41 atoms): 1,402 to 4,010 s each on 16 vCPUs (AMD EPYC, Intel Xeon).", "rev-vdW-DF2 test for spin in VASP (36 atoms): 1,509 s on 16 vCPUs (AMD EPYC).", "rev-vdW-DF2 test for spin, force constants of a guest, and single point without it in VASP, 5 runs (41 atoms): 1,580 to 8,788 s each on 16 vCPUs (AMD EPYC, Intel Xeon).", "rev-vdW-DF2 search for a saddle in VASP, with the learned potential PET-MAD choosing the steps, 11 runs (41 atoms): 852 to 2,070 s each on 16 vCPUs (AMD EPYC, Intel Xeon).", "rev-vdW-DF2 relaxations from a saddle's two sides in VASP, with the learned potential PET-MAD choosing the steps, 2 runs (41 atoms): 1,201 to 2,120 s each on 16 vCPUs (AMD EPYC).", "rev-vdW-DF2 relaxation of a molecule, and its single points in four functionals, in VASP (2 atoms): 132 s on 16 vCPUs (AMD EPYC)."]}